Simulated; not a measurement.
{"formula": "AuN2Te", "space_group": "P-1", "property": "Seebeck coefficient against doping and temperature", "of": {"carriers": "holes"}, "method": {"name": "Boltzmann equation at a constant relaxation time, on HSE06's bands with spin–orbit coupling, as our own script fitted them to its levels and r²SCAN's", "program": "The DFT code and BoltzTraP2 26.3.1", "known_error": "In our tests on 16 doped crystals with gaps under 1 eV in r²SCAN, it missed 66 measured coefficients by 20 μV/K in the median, and nine in ten by under 70. Our checks add no k-points between the lines that a note describes, so a value can occasionally be off by several times what they show, above all where many bands cross near an edge, as in a supercell."}, "notes": ["Each mass is that of one parabolic band with as many holes and the same conductivity or Seebeck coefficient. Those are of the holes alone, and count the undoped crystal's own among them.", "While one sign of carrier conducts, the coefficient depends on how the relaxation time changes with energy, and not on its length. The second set of values has scattering in proportion to the density of states, which in doped crystals missed measurements by more, nearly always falling short, and sometimes had the wrong sign.", "The highest power factor is sought among the dopings of 10¹⁷ to 10²¹ per cm³ that give the coefficient the carriers' own sign, and leave the Fermi level within 0.5 eV of the gap.", "Doping only moves the Fermi level in the static crystal's bands, which is crude at 10²¹ per cm³. Phonon drag and polarons are left out, and whether the crystal can be so doped or so heated isn't calculated.", "The remaining notes are on the crystal's structure and ground state.", "Without spin–orbit coupling, a narrow gap in r²SCAN+rVV10 of a compound of Sb, Te, Hg or Tl can be too wide as well as too narrow.", "With spin–orbit coupling a gap in r²SCAN+rVV10 is usually too narrow, so it needn't be nearer the real one than the gap without."], "caution": "Some of these results are doubtful; see the notes after them.", "values": {"net_doping_per_cm3": [1e+18, 1e+19, 1e+20, 1e+21], "seebeck_coefficient_microvolt_per_K": {"300 K": [532, 334, 140, 21], "600 K": [595, 397, 200, 43], "900 K": [534, 433, 237, 64]}, "seebeck_coefficient_with_scattering_by_density_of_states_microvolt_per_K": {"300 K": [523, 325, 132, 14], "600 K": [584, 386, 189, 28], "900 K": [583, 420, 222, 43]}, "seebeck_coefficient_by_axis_microvolt_per_K": {"best conducting": {"300 K": [530, 332, 138, 23], "600 K": [592, 394, 197, 48], "900 K": [490, 431, 236, 74]}, "second": {"300 K": [535, 336, 144, 18], "600 K": [599, 401, 205, 35], "900 K": [605, 436, 238, 49]}, "third": {"300 K": [null, null, null, null], "600 K": [null, null, null, null], "900 K": [null, null, null, null]}}, "conductivity_over_relaxation_time_1e18_per_ohm_m_s": {"300 K": [0.036, 0.36, 3.4, 26], "600 K": [0.033, 0.33, 3.2, 26], "900 K": [0.035, 0.31, 3.0, 25]}, "conductivity_over_relaxation_time_by_axis_1e18_per_ohm_m_s": {"best conducting": {"300 K": [0.066, 0.66, 6.3, 45], "600 K": [0.06, 0.6, 5.8, 45], "900 K": [0.065, 0.56, 5.4, 45]}, "second": {"300 K": [0.041, 0.41, 4.0, 33], "600 K": [0.039, 0.39, 3.8, 31], "900 K": [0.04, 0.37, 3.7, 29]}, "third": {"300 K": [null, null, null, null], "600 K": [null, null, null, null], "900 K": [null, null, null, null]}}, "undoped_seebeck_coefficient_microvolt_per_K": {"600 K": -103, "900 K": -93}, "undoped_seebeck_coefficient_with_scattering_by_density_of_states_microvolt_per_K": {"600 K": 484, "900 K": 324}, "undoped_seebeck_coefficient_by_axis_microvolt_per_K": {"best conducting": {"600 K": -314, "900 K": -253}, "second": {"600 K": 547, "900 K": 412}, "third": {"600 K": null, "900 K": null}}, "undoped_conductivity_over_relaxation_time_1e18_per_ohm_m_s": {"600 K": 0.00028, "900 K": 0.016}, "undoped_conductivity_over_relaxation_time_by_axis_1e18_per_ohm_m_s": {"best conducting": {"600 K": 0.00063, "900 K": 0.037}, "second": {"600 K": 0.00021, "900 K": 0.012}, "third": {"600 K": null, "900 K": null}}, "undoped_carriers_of_each_sign_per_cm3": {"600 K": 4000000000000000.0, "900 K": 2.5e+17}, "fermi_level_below_the_valence_band_top_eV": {"300 K": [-0.11, -0.04, 0.03, 0.32], "600 K": [-0.25, -0.13, 0.0, 0.31], "900 K": [-0.41, -0.24, -0.04, 0.3]}, "conductivity_mass_in_electron_masses": {"300 K": [0.79, 0.79, 0.82, 1.1], "600 K": [0.85, 0.85, 0.88, 1.1], "900 K": [0.91, 0.91, 0.93, 1.1]}, "seebeck_mass_in_electron_masses": {"300 K": [1.3, 1.3, 1.2, 0.7], "600 K": [1.1, 1.1, 1.0, 0.72], "900 K": [0.98, 0.98, 0.94, 0.73]}, "highest_power_factor_over_relaxation_time_1e10_W_per_m_K2_s": {"300 K": 6.9, "600 K": 13, "900 K": 19}, "doping_at_that_power_factor_per_cm3": {"300 K": 7e+19, "600 K": 1e+20, "900 K": 2e+20}, "seebeck_coefficient_at_that_power_factor_microvolt_per_K": {"300 K": 171, "600 K": 172, "900 K": 170}, "gap_of_these_bands_eV": 1.13}, "structure": {"cell": {"a": 3.938, "b": 6.424, "c": 8.273, "alpha": 80.98, "beta": 91.47, "gamma": 93.13}, "sites": [["Au", "1a", 0, 0, 0], ["Au", "1e", 0.5, 0.5, 0], ["N", "2i", -0.1069, 0.3185, 0.399], ["N", "2i", 0.0883, 0.2103, 0.38], ["Te", "2i", 0.4918, 0.7968, 0.1756]], "relaxed_in": "r²SCAN+rVV10", "starting_structure": "a calculated one from the Alexandria database"}, "ground_state": {"method": "r²SCAN+rVV10", "program": "dft", "energy_above_hull_meV_per_atom": 64, "magnetic_order": "none"}, "notes_on_the_results": {"notes": ["The bands are r²SCAN's, corrected by a fit to HSE06's own levels at 52 k-points. Near the edges the fit misses a point that is left out of it by about 2 meV, on average.", "The bands have a gap of 1.13 eV, against a gap of 0.81 eV in r²SCAN with spin–orbit coupling.", "Within 0.3 eV of their top, the valence bands have maxima at the zone-boundary point k = (0, 0.5, 0) (one valley). Here k is in the reciprocal axes of the conventional cell. Valleys with a barrier of under 15 meV between them count as one. Where two bands cross, the interpolation can make the crossing look like a valley.", "The sums count the calculated bands' states within 1.2 eV of the band edges, with BoltzTraP2's limit on the Fermi function's argument (fd._FD_XMAX) set to 60. For the second set, our script finds the mean squared velocity at each energy in bins of 0.005 meV, on up to eight randomly shifted k-meshes.", "BoltzTraP2 interpolated the bands from 1,267 k-points that symmetry leaves distinct, and misses further points near the edges by about 1 meV. The crystal's lattice planes lie up to 8.2 Å apart, so each k-point near a band edge was put on a line of 16 across the zone, at right angles to those planes. As a check, the sums were repeated with lines of half as many, and with a Fourier series that is smoother from one line to the next, each time with other random shifts. That changes the given tables of Seebeck coefficients and conductivities by 3% or less, with a coefficient's size taken as at least 86 μV/K and at most 500. The values along an axis are null wherever it conducts under 2% as well as the best, since the fit's errors of a few meV can exceed the bands' own dispersion along it.", "The undoped crystal's own electrons and holes change the coefficient by 10 μV/K or more up to 10¹⁸ per cm³ at 900 K, and the second set's often at heavier doping and lower temperature too. Those values hang on the gap, and on giving electrons and holes the same relaxation time.", "The undoped values hang on the gap, and the coefficient above all on the assumption that electrons and holes have the same relaxation time. At 600 and 900 K the two sets disagree even in its sign, so the bands alone don't settle it. At 600 K they hold only for a perfect crystal, since a real one's defects can outnumber so few carriers. At 300 K so few carriers cross the gap that they aren't given.", "The values without an axis are for grains of all orientations side by side. In so low a symmetry the axes are the conductivity's principal ones, which are found anew at each doping and temperature. It can conduct under 5% as well along the third as it does at best, so the coefficient there is of little use, and a few carriers of the other sign can set it.", "The remaining notes are on the crystal's structure and ground state.", "The crystal's relaxation moved far from the starting structure."]}, "run_times": {"this_property": ["r²SCAN single point, 2 runs (8 atoms): 10 s (48 k-points) and 21 s (192 k-points) on 4 vCPUs (AMD EPYC).", "r²SCAN single point with band energies (8 atoms, 48 k-points, bands at 188 k-points): 10 s on 16 vCPUs (AMD EPYC).", "r²SCAN single point with band energies, 2 runs (8 atoms, 48 k-points): 13 s (bands at 67 k-points) and 16 s (bands at 60 k-points) on 4 vCPUs (AMD EPYC).", "r²SCAN+SOC single point with band energies, 8 runs (8 atoms, 48 k-points): from 12 s (bands at 11 k-points) to 53 s (bands at 155 k-points) on 16 vCPUs, summing to 3.7 min.", "Gaussian-process model of a hybrid's correction to the bands, 3 runs: 1 to 2 s each on 4 vCPUs (AMD EPYC), summing to 4 s.", "HSE06+SOC single point with band energies, 2 runs (8 atoms, 20 k-points, light settings): 1.8 min (bands at 18 k-points) and 1.8 min (bands at 23 k-points) on 16 vCPUs (Intel Xeon).", "r²SCAN+SOC single point with band energies, 4 runs (8 atoms, 48 k-points): from 28 s to 1.7 min (both of those: bands at 159 k-points) on 16 vCPUs (Intel Xeon), summing to 4.9 min.", "BoltzTraP2, band interpolation and Boltzmann transport, 3 runs (8 atoms, 3 bands): from 15 s to 20 s (both of those: 1,267 irreducible k-points) on 4 vCPUs (AMD EPYC), summing to 51 s.", "BoltzTraP2, band interpolation and search for valleys (8 atoms, 3 bands, 638 irreducible k-points): 9 s on 4 vCPUs (AMD EPYC).", "Together these used 3.4 vCPU-hours."]}}